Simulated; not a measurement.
{"formula": "RbLaS2", "space_group": "R-3m", "property": "phonon spectrum", "method": {"name": "harmonic phonons by finite displacements in r²SCAN+rVV10", "program": "The DFT code for the forces and phonopy 4.13 for the interpolation, with our own scripts for the force constants and sums", "known_error": "In our tests of r²SCAN on insulators without moments, the highest optical frequency at Γ, without any longitudinal shift, was typically 1.3% from the measured one (91 crystals) and the entropy at 298 K 1.2% (62), with nine in ten within about 6 and 4%, but one soft polar mode was 30% too low."}, "notes": ["The force constants are from frozen waves at 8 distinct wavevectors, on a superlattice that is at least 17 Å across.", "The LO–TO splitting is from Born charges and ε∞ found by perturbation theory with r²SCAN.", "The optical frequencies at Γ are without the shift of the longitudinal modes.", "The sums over the modes are given whether or not the crystal survives to each temperature, and leave out anharmonicity and thermal expansion.", "An instability between the calculated wavevectors could be missed, as could a weak one to a uniform strain.", "The Debye temperature is that of a Debye spectrum with the same mean frequency, and can lie far from the usual one, which rests on the sound waves.", "The dispersion's lines are in the reciprocal axes of the conventional cell, and run from Γ up to the wave that doubles the primitive cell. A point with * is interpolated, which is least sure for the lowest branches, and can make a real mode imaginary. At ζ = 0 the longitudinal modes have their shift for that direction.", "Wavevectors q are in the reciprocal axes of the conventional cell.", "The remaining notes are on the crystal's structure and ground state.", "The gap in r²SCAN+rVV10 is typically 20 to 30% too narrow, by our tests."], "values": {"has_imaginary_modes": false, "highest_frequency_cm-1": 286, "optical_frequencies_at_gamma_cm-1": [73, 73, 119, 168, 168, 192, 192, 219, 246], "highest_longitudinal_frequency_at_gamma_cm-1": 286, "frequencies_at_zone_boundary_cm-1": {"q = (0, 0, 3/2)": [42, 42, 61, 61, 71, 103, 168, 168, 192, 192, 253, 272], "q = (0, 1/2, 1)": [63, 63, 86, 86, 96, 147, 179, 188, 194, 197, 210, 257], "q = (1/2, 0, 1/2)": [66, 81, 85, 88, 90, 142, 178, 189, 196, 204, 211, 255]}, "dispersion_cm-1": {"(ζ, 0, 0)": {"ζ = 0": [0, 0, 0, 73, 73, 119, 168, 192, 192, 219, 246, 286], "ζ = 3/8*": [64, 72, 81, 84, 96, 132, 176, 190, 191, 205, 216, 263], "ζ = 3/4": [44, 50, 77, 79, 96, 117, 175, 188, 189, 209, 234, 261], "ζ = 9/8*": [43, 48, 62, 67, 73, 108, 170, 190, 191, 197, 249, 267], "ζ = 3/2": [63, 63, 86, 86, 96, 147, 179, 188, 194, 197, 210, 257]}, "(ζ, ζ, 0)": {"ζ = 0": [0, 0, 0, 73, 73, 119, 168, 192, 192, 219, 246, 286], "ζ = 1/6*": [50, 66, 78, 83, 105, 110, 179, 189, 190, 209, 224, 269], "ζ = 1/4": [67, 78, 80, 91, 107, 135, 184, 186, 197, 206, 208, 255], "ζ = 1/3*": [74, 78, 82, 89, 130, 130, 186, 189, 191, 206, 208, 250], "ζ = 1/2": [63, 63, 86, 86, 96, 147, 179, 188, 194, 197, 210, 257]}, "(0, 0, ζ)": {"ζ = 0": [0, 0, 0, 73, 73, 132, 168, 168, 192, 192, 246, 276], "ζ = 3/8*": [14, 14, 22, 71, 71, 129, 168, 168, 192, 192, 247, 275], "ζ = 3/4*": [27, 27, 44, 68, 68, 121, 168, 168, 192, 192, 250, 274], "ζ = 9/8*": [37, 37, 62, 63, 63, 109, 168, 168, 192, 192, 252, 273], "ζ = 3/2": [42, 42, 61, 61, 71, 103, 168, 168, 192, 192, 253, 272]}}, "density_of_states": {"bin_width_cm-1": 20, "percent_of_modes": [0, 1, 6, 16, 16, 5, 4, 2, 5, 21, 12, 2, 6, 4, 0]}, "mean_frequency_cm-1": 146, "mean_frequency_by_element_cm-1": {"Rb": 80, "La": 112, "S": 196}, "debye_temperature_of_the_mean_frequency_K": 280, "widest_gap_cm-1": 21, "branch_groups": [{"branches": 6, "range_cm-1": [0, 147], "kinetic_energy_percent": {"Rb": 49, "La": 41}}, {"branches": 6, "range_cm-1": [168, 286], "kinetic_energy_percent": {"S": 90}}], "zero_point_energy_meV_per_atom": 27.2, "vibrational_free_energy_meV_per_atom": {"50 K": 26, "100 K": 21, "200 K": -1, "298 K": -35, "600 K": -181, "1000 K": -435}, "vibrational_entropy_J_per_K_mol_atoms": {"50 K": 5.0, "100 K": 14.1, "200 K": 28.1, "298 K": 37.4, "600 K": 54.4, "1000 K": 67.0}, "isochoric_heat_capacity_J_per_K_mol_atoms": {"50 K": 9.1, "100 K": 17.2, "200 K": 22.4, "298 K": 23.7, "600 K": 24.6, "1000 K": 24.8}, "isochoric_specific_heat_at_298_K_J_per_g_K": 0.329, "mean_on_site_force_constant_N_per_m": {"Rb": 35, "La": 126, "S": 77}, "rms_displacement_along_one_axis_at_298_K_Å": {"Rb": 0.129, "La": 0.091, "S": 0.102}, "rms_displacement_along_one_axis_at_0_K_Å": {"Rb": 0.051, "La": 0.037, "S": 0.055}, "rms_displacement_by_axis_at_298_K_Å": {"Rb": {"c": 0.114, "perpendicular to c": 0.136}, "La": {"c": 0.104, "perpendicular to c": 0.084}, "S": {"c": 0.105, "perpendicular to c": 0.1}}}, "structure": {"cell": {"a": 4.296, "c": 22.793}, "sites": [["Rb", "3a", 0, 0, 0], ["La", "3b", 0, 0, 0.5], ["S", "6c", 0, 0, 0.2337]], "relaxed_in": "r²SCAN+rVV10", "starting_structure": "a measured one from the Crystallography Open Database"}, "ground_state": {"method": "r²SCAN+rVV10", "program": "dft", "energy_above_hull_meV_per_atom": 0, "magnetic_order": "none"}, "notes_on_the_results": {"notes": ["The zone's boundary is listed only where a wave doubles the cell. The softest mode there has 76% of its kinetic energy on La and 24% on S, and moves the atoms mostly perpendicular to c. La moves furthest."]}, "run_times": {"this_property": ["r²SCAN+rVV10 single point, 7 runs (4 atoms, 256 k-points): 9 to 21 s each on 4 vCPUs (AMD EPYC), summing to 2.1 min.", "r²SCAN+rVV10 single point, 27 runs: from 8 s (8 atoms, 128 k-points) to 36 s (16 atoms, 64 k-points) on 16 vCPUs (AMD EPYC), summing to 7.3 min.", "r²SCAN DFPT permittivity and Born charges with their ground state (4 atoms, 81 k-points, further k-points of its own for the field's response): 16 s on 4 vCPUs (AMD EPYC).", "phonopy, phonon spectrum and thermal properties from given force constants (4 atoms): 2 s on 4 vCPUs (Intel Xeon).", "phonopy, phonon density of states from given force constants (4 atoms): 2 s on 4 vCPUs (Intel Xeon).", "phonopy, phonon dispersion from given force constants (4 atoms): 2 s on 4 vCPUs (Intel Xeon).", "Together these used 2.1 vCPU-hours."]}}